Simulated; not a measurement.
{"material": "Pm-3m PdCu₃(110) on Pm-3m RuAl(110)", "family": "joints between two conductors", "design": {"substrate": "RuAl", "film": "PdCu3", "fit": 1}, "method": "One abrupt interface between two stoichiometric slabs in vacuum, at 0 K, with the film strained to the substrate. Indices are on the axes of each space group's standard setting. Each crystal was relaxed beforehand in r²SCAN+rVV10 in VASP. The learned potential PET-MAD ranked its faces and endings, and with D3 chose the arrangement, and but for magnetic metals and some other magnets set the film's thinning and inner displacements and each slab's far face, which DFT holds as they are. r²SCAN+rVV10 in our DFT code (PAW, 480 eV, dipole correction) relaxed up to 6 Å on each side of the interface, and the same atoms of each slab alone, for up to three pairs of endings. The values are those of the pair with the highest work of separation less the cost of its two cuts, which is the potential's less what the bare slabs gain in DFT.", "check_against_measurements": {"summary": "The works were compared with published values for 30 pairs. The 6 pairs of solid elements, whose values rest on estimated surface energies, were 0.27 J/m² off (root mean square), but the 24 of a metal on a carbide, nitride or boride, mostly measured as liquid drops and then raised by 28% (the median by which the solid metals' calculated surface energies exceed their liquids' measured surface tensions), were 1.3 J/m² too high on average, and their differences hardly beat predicting none (1.15 against 1.26 J/m²). The work functions of 41 faces, nearly all of elements, were 0.31 eV off, and 0.11 eV too low on average. Works between other compounds, and the distance, are unchecked. About a fifth of the library was added after this comparison: most of its magnets, ordered alloys and semimetals, every crystal of over 24 atoms, and those with Pr, Nd or a noble gas.", "properties": {"work of separation": {"bar": "missed, with an error in a change of 1.18 J/m², against a bar of 0.45 and 1.44 for predicting no change", "least_change_taken_as_resolved": "1.45 J/m²"}, "contact potential": {"bar": "missed, with an error in a change of 0.41 eV, against a bar of 0.30 and 0.82 for predicting no change", "least_change_taken_as_resolved": "0.45 eV"}}}, "warnings": ["Nothing tests how far the two crystals would react in time, or whether this interface could be grown. Other faces, endings or oxygen contents can give very different values."], "substrate": {"formula": "RuAl", "space_group": "Pm-3m", "lattice_lengths_A": [2.979, 2.979, 2.979], "face": "(110)", "cells_in_the_ending": 1, "outer_planes_before_relaxing": "RuAl, RuAl at 2.1 Å", "on_the_relaxed_bare_face": "each element's outermost atom lies at a depth of 0.0 Å for Ru and 0.0 Å for Al", "bare_work_function_eV": 4.83}, "film": {"formula": "PdCu3", "space_group": "Pm-3m", "lattice_lengths_A": [3.665, 3.665, 3.665], "face": "(110)", "cells_in_the_ending": 1, "outer_planes_before_relaxing": "PdCu, Cu₂ at 1.3 Å, PdCu at 2.6 Å", "on_the_relaxed_bare_face": "each element's outermost atom lies at a depth of 0.0 Å for Pd and 0.1 Å for Cu", "note": "The lattice lengths are the unstrained crystal's, and the bare levels the strained film's.", "bare_work_function_eV": 4.44}, "fit": "2 cells of PdCu₃(110) on 3 of RuAl(110), with [1-10] along [1-11], in 37.6 Å² and 76 atoms; the film is strained by −0.5% and −0.5% in the plane and +0.6% along its normal", "values": {"work_of_separation_J_per_m2": 3.49, "shortest_distance_across_A": 2.41, "contact_potential_eV": -0.39}, "standard_errors": {"work_of_separation_J_per_m2": 0.02, "contact_potential_eV": 0.1, "shortest_distance_across_A": 0.04}, "definitions": {"work_of_separation_J_per_m2": "The energy to part the interface into two relaxed slabs, with the film still strained.", "shortest_distance_across_A": "The shortest distance between an atom of the substrate and one of the film.", "contact_potential_eV": "The film's work function less the substrate's, on the bare faces that join.", "standard_errors": "Rough allowances for tied endings, a field in a slab, charge in r²SCAN's bands or a semimetal's gap on the k-mesh. They aren't statistical, and leave out the method's own error."}, "search": ["the learned potential PET-MAD, with D3's dispersion, relaxed 32 placings of 2 pairs of endings, and has a work of separation of 3.80 J/m² for this one", "RuAl ends, before relaxing and in one cell of its face, in RuAl, RuAl at 2.1 Å", "PdCu₃ ends, before relaxing and in one cell of its face, in PdCu, Cu₂ at 1.3 Å, PdCu at 2.6 Å"], "other_endings": ["in the same DFT with PdCu₃ ending in Cu₂, PdCu at 1.3 Å, Cu₂ at 2.6 Å, which ranks 0.03 J/m² behind: contact potential −0.18 eV and work of separation 3.45 J/m², with a bare work function of 4.65 eV for PdCu₃ and Cu–Al nearest across (its joined cell's furthest atom, of Cu, moved 0.34 Å)", "another pair of endings ties with the first, in this ranking or in the potential's alone, so its values could have come first"], "bonding": "shortest distance across 2.41 Å (Pd–Al, the film's atom first); contacts within 1.17 times their covalent radii and 0.7 Å of both atoms' shortest: Pd–Al 10.6 per nm² at 2.41–2.99 Å, Cu–Al 8.0 per nm² at 2.43–2.77 Å, Cu–Ru 15.9 per nm² at 2.45–2.96 Å, Pd–Ru 10.6 per nm² at 2.52–2.95 Å", "structure": {"cell_A": [[2.979, 4.212, 0.0], [-5.957, 4.212, 0.0], [0.0, 0.0, 38.4]], "symbols": "Ru Al Ru Al Ru Al Ru Al Ru Al Ru Al Ru Al Ru Al Ru Al Ru Al Ru Al Ru Al Ru Al Ru Al Ru Al Ru Al Ru Al Ru Al Cu Cu Pd Cu Cu Cu Pd Cu Cu Cu Pd Cu Cu Cu Pd Cu Cu Cu Pd Cu Cu Cu Pd Cu Cu Cu Pd Cu Cu Cu Pd Cu Cu Cu Pd Cu Cu Cu Pd Cu", "substrate_atoms": 36, "positions_from_the_learned_potential_A": [[-2.98, 6.32, 7.22], [-1.49, 4.21, 7.25], [-2.98, 4.21, 9.32], [-1.49, 6.31, 9.29], [-2.98, 6.32, 11.39], [-1.49, 4.21, 11.41], [-3.0, 4.21, 13.49], [-1.5, 6.31, 13.48], [-2.98, 6.33, 15.61], [-1.51, 4.21, 15.49], [-2.79, 4.24, 17.73], [-1.39, 6.44, 17.59], [0.0, 2.1, 7.22], [-4.46, 4.21, 7.25], [-2.98, 8.42, 9.32], [-4.47, 6.31, 9.29], [0.0, 2.1, 11.39], [-4.47, 4.21, 11.41], [-2.98, 8.42, 13.52], [1.49, 2.11, 13.51], [0.0, 2.11, 15.63], [-4.46, 4.23, 15.63], [-5.93, 4.25, 17.79], [-4.42, 6.34, 17.74], [0.0, 6.32, 7.22], [1.49, 4.21, 7.25], [0.0, 4.21, 9.32], [-1.49, 2.1, 9.29], [0.0, 6.32, 11.39], [1.49, 4.21, 11.41], [0.02, 4.22, 13.49], [-1.47, 2.11, 13.49], [0.0, 6.31, 15.56], [1.5, 4.2, 15.63], [-0.23, 4.11, 17.7], [-1.62, 1.94, 17.64], [1.49, 2.16, 31.18], [0.06, 0.14, 31.18], [-2.2, 6.42, 30.07], [-3.69, 4.31, 30.05], [0.03, 0.1, 28.71], [1.52, 2.21, 28.71], [-3.69, 4.31, 27.43], [-2.2, 6.42, 27.44], [1.52, 2.2, 26.16], [0.03, 0.1, 26.16], [-2.2, 6.42, 24.86], [-3.69, 4.31, 24.86], [0.05, 0.14, 23.65], [1.5, 2.18, 23.63], [-3.53, 4.24, 22.2], [-2.07, 6.33, 22.25], [1.5, 2.23, 21.28], [0.04, 0.06, 21.31], [-2.57, 6.42, 19.69], [-4.18, 4.41, 19.73], [-1.49, 4.27, 31.18], [-2.92, 2.25, 31.18], [0.77, 4.31, 30.07], [-0.71, 2.21, 30.05], [-2.95, 2.2, 28.71], [-1.46, 4.32, 28.71], [-0.71, 2.2, 27.43], [0.78, 4.31, 27.44], [-1.46, 4.31, 26.16], [-2.95, 2.2, 26.16], [0.77, 4.31, 24.86], [-0.72, 2.2, 24.86], [-2.96, 2.21, 23.61], [-1.45, 4.31, 23.62], [-0.87, 2.29, 22.18], [0.63, 4.4, 22.26], [-1.47, 4.2, 20.36], [-3.01, 2.22, 20.56], [1.13, 4.29, 19.79], [-0.27, 2.08, 19.64]], "relaxed_positions_A": [[-2.98, 6.32, 7.22], [-1.49, 4.21, 7.25], [-2.98, 4.21, 9.32], [-1.49, 6.31, 9.29], [-2.98, 6.32, 11.39], [-1.49, 4.21, 11.41], [-3.0, 4.21, 13.49], [-1.5, 6.31, 13.5], [-2.98, 6.33, 15.63], [-1.51, 4.22, 15.49], [-2.79, 4.25, 17.73], [-1.39, 6.45, 17.62], [0.0, 2.1, 7.22], [-4.46, 4.21, 7.25], [-2.98, 8.42, 9.32], [-4.47, 6.31, 9.29], [0.0, 2.1, 11.39], [-4.47, 4.21, 11.41], [-2.98, 8.42, 13.53], [1.48, 2.11, 13.52], [0.0, 2.12, 15.66], [-4.45, 4.23, 15.64], [-5.92, 4.26, 17.79], [-4.4, 6.34, 17.78], [0.0, 6.32, 7.22], [1.49, 4.21, 7.25], [0.0, 4.21, 9.32], [-1.49, 2.1, 9.29], [0.0, 6.32, 11.39], [1.49, 4.21, 11.41], [0.02, 4.22, 13.5], [-1.46, 2.11, 13.51], [0.0, 6.3, 15.59], [1.5, 4.2, 15.64], [-0.24, 4.08, 17.7], [-1.64, 1.91, 17.68], [1.49, 2.17, 31.24], [0.06, 0.15, 31.24], [-2.21, 6.42, 30.12], [-3.69, 4.32, 30.1], [0.03, 0.1, 28.76], [1.52, 2.21, 28.76], [-3.69, 4.32, 27.49], [-2.2, 6.42, 27.5], [1.52, 2.21, 26.21], [0.03, 0.1, 26.21], [-2.21, 6.42, 24.91], [-3.69, 4.32, 24.91], [0.05, 0.14, 23.68], [1.5, 2.18, 23.67], [-3.52, 4.24, 22.24], [-2.06, 6.34, 22.3], [1.5, 2.24, 21.32], [0.05, 0.07, 21.35], [-2.57, 6.42, 19.72], [-4.17, 4.4, 19.75], [-1.49, 4.27, 31.24], [-2.92, 2.26, 31.24], [0.77, 4.32, 30.12], [-0.72, 2.21, 30.1], [-2.95, 2.21, 28.76], [-1.46, 4.32, 28.76], [-0.71, 2.21, 27.49], [0.77, 4.32, 27.5], [-1.46, 4.32, 26.21], [-2.95, 2.21, 26.21], [0.77, 4.32, 24.91], [-0.72, 2.21, 24.91], [-2.95, 2.21, 23.67], [-1.46, 4.31, 23.68], [-0.87, 2.3, 22.22], [0.62, 4.4, 22.29], [-1.47, 4.2, 20.38], [-3.03, 2.21, 20.6], [1.14, 4.29, 19.8], [-0.25, 2.08, 19.67]], "largest_force_eV_per_A": 0.016}, "run_times": ["structure search with the learned potential PET-MAD and D3 (76 atoms): 103 s on 16 vCPUs (Intel Xeon).", "r²SCAN+rVV10 relaxation of a slab in our DFT code, 5 runs (36 to 76 atoms): 48 to 179 s each on 16 vCPUs (AMD EPYC).", "r²SCAN+rVV10 single point of a slab in our DFT code, 5 runs (36 to 76 atoms): 52 to 179 s each on 16 vCPUs (AMD EPYC)."]}